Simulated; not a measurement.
{"formula": "BaGd2Se4", "space_group": "Pnma", "property": "band gap", "method": {"name": "HSE06, without phonons or spin–orbit coupling", "program": "dft", "known_error": "In our tests on 150 semiconductors to which it gave 1 to 4 eV, HSE06 missed the measured gap by 0.3 eV on average, and was up to about 1 eV too narrow in ionic ones."}, "notes": ["HSE06 with spin–orbit coupling isn't set up here for magnets.", "The remaining notes are on the crystal's structure and ground state.", "r²SCAN+rVV10 can choose the wrong magnetic order, or give one to a crystal that really has none."], "caution": "The crystal's structure or ground state is in some doubt; see the notes after the results.", "structure": {"cell": {"a": 12.75, "b": 4.224, "c": 15.203}, "sites": [["Ba", "4c", 0.2423, 0.25, 0.1632], ["Gd", "4c", 0.0682, 0.25, 0.3917], ["Gd", "4c", 0.0786, 0.25, 0.8993], ["Se", "4c", 0.0838, 0.25, 0.5786], ["Se", "4c", 0.2921, 0.25, 0.8326], ["Se", "4c", 0.3713, 0.25, 0.5245], ["Se", "4c", 0.4782, 0.25, 0.283]], "relaxed_in": "r²SCAN+rVV10", "starting_structure": "a calculated one from the Materials Project"}, "values": {"band_gap_eV": 2.08, "gap_type": "direct", "valence_top_at": "Γ", "conduction_bottom_at": "Γ", "least_direct_gap_eV": 2.08, "band_gap_with_spin_orbit_eV": null}, "ground_state": {"method": "r²SCAN+rVV10", "program": "dft", "energy_above_hull_meV_per_atom": 0, "band_gap_eV": 1.67, "magnetic_order": "ferrimagnetic", "kind_of_order_is_decided_in_this_method": false}, "notes_on_the_results": {"notes": ["Both edges belong to the majority spin.", "The remaining notes are on the crystal's structure and ground state.", "The magnetic order is undecided, since the lowest states are too close to rank with confidence.", "The gap depends on the order: in r²SCAN+rVV10 and on the same k-points, another state, with opposed spins and no net moment, has a gap that is 0.09 eV wider."]}, "run_times": {"this_property": ["HSE06 single point with band energies (28 atoms, 10 k-points, bands at 2 k-points, spin-polarised): 1.7 min on 32 vCPUs (AMD EPYC).", "PBEsol+U single point (28 atoms, 4 k-points, spin-polarised): 26 s on 4 vCPUs (AMD EPYC).", "HSE06 single point (28 atoms, 10 k-points, spin-polarised): 83 s on 32 vCPUs (AMD EPYC).", "Together these used 1.7 vCPU-hours."]}}